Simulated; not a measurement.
{"material": "amorphous Mg₂Y₂O₅ on Ge", "family": "amorphous insulators on silicon, germanium and other cubic channels", "design": {"channel": "Ge", "host": "Y", "guest": "Mg", "share": 0.5, "nitrogen": 0}, "what": "one periodic stack of amorphous Mg₂Y₂O₅ and Ge(001), with two interfaces", "formula": "Mg30Y30Ge88O91", "method": "A stack is periodic, with two abrupt interfaces on Ge(001), and has no native oxide, interlayer, hydrogen or fixed charge. The insulator has just enough extra anions to take the electrons of the faces' cut bonds. The insulator was melted and quenched between the faces by the learned potential PET-MAD, with every mass set to 25 u, under restraints that keep the channel whole, its back bonds free of anions, the anions apart and the film unpolarised. Then r²SCAN relaxed it for up to about eight steps at one k-point, with the channel's inner planes held, and lined up the two sides by the potentials at their atoms. The insulator's edges are medians over 6 cells of the glass alone, which PET-MAD quenched and r²SCAN relaxed. They are from PBE0 with 1/ε∞ of exact exchange, in one snapshot of PET-MAD's zero-point and 300 K vibrations. The channel's edges are HSE06's at r²SCAN's lattice, with the valence edge raised as spin–orbit coupling raises r²SCAN's. The code is our DFT code, but for the channel's lattice and spin–orbit shift and the glass's ε∞, which are VASP's.", "check_against_measurements": {"summary": "This method failed its check, against internal photoemission from one group on 12 channels and photoemission from seven groups on silicon. Between channels, a change in the insulator's conduction edge over the channel's valence edge was 0.68 eV off (root mean square), where 0.5 was allowed and predicting no change gives 0.70. A change of insulator was 0.69 eV off for electrons, against 0.64, and 0.87 for holes, against 0.92. Without silica, both were about twice as far off as predicting no change. Against internal photoemission, the conduction edges of insulators other than silica lay 0.5 eV too low on silicon, on average, and 0.5 eV too high on germanium. Barriers for holes were 0.7 eV too high on average, and Al₂O₃'s and HfO₂'s on silicon 0.9 to 2.3 eV too high. Nine of the alloy channels weren't compared, SiGe among them. The channel's gap, which the barrier for electrons subtracts, is unchecked, as are the density, the permittivity and the bonds.", "properties": {}}, "caveats": ["The potential feels no long-range field, and it sets where the ions near the interface end up, and so the interface's dipole. Melting eight pairs again in r²SCAN moved their mean barriers by up to 0.7 eV, and the standard errors leave that out.", "A stack has a gap if r²SCAN gives it over 0.3 eV at its one k-point. The others are averaged in, and the mean is unsound if they are the majority.", "By our own rule, a cell is partly crystallised if its cations' strongest Bragg peak is over half a perfect crystal's. Glassy ones have 0.15 to 0.4 of it, and some lie between.", "The hybrid's gaps of these glasses can miss those of real films by about 2 eV either way. Silica's is 9.9 eV against a measured 8.9 (Afanas'ev and Stesmans, 2000)."], "this_stack": {"electron_barrier_ev": 2.865, "hole_barrier_ev": 2.189, "r2scan_gap_at_one_k_point_ev": 0.903}, "mean_of_all_stacks": {"electron_barrier_ev": 2.555, "hole_barrier_ev": 2.498, "percent_with_a_gap": 90.0}, "partly_crystallised": false, "strongest_bragg_peak_of_the_cations": 0.396, "mean_atom_of_the_channel_faces": {"bonds_to_insulator_anions": 2.0, "bonds_to_insulator_cations": 0.062, "bonds_along_the_face": 0.0, "share_with_under_four_bonds": 0.0}, "largest_force_left_ev_angstrom": 0.091, "quench_ps": 13.8, "structure_from_learned_potential": {"lattice_angstrom": [[11.361, 0.0, 0.0], [0.0, 11.361, 0.0], [0.0, 0.0, 33.166]], "sites_fractional": [["Ge", 0.0247, 0.0133, 0.4284], ["Ge", 0.2326, 0.2257, 0.4376], ["Ge", 0.0028, 0.4856, 0.4244], ["Ge", 0.2849, 0.7769, 0.4186], ["Ge", 0.4872, 0.9861, 0.4294], ["Ge", 0.7732, 0.2877, 0.4228], ["Ge", 0.508, 0.5347, 0.4287], ["Ge", 0.7313, 0.7312, 0.435], ["Ge", 0.1428, 0.3705, 0.3866], ["Ge", 0.3737, 0.1272, 0.3888], ["Ge", 0.1332, 0.8843, 0.382], ["Ge", 0.3883, 0.6341, 0.3791], ["Ge", 0.6195, 0.3909, 0.386], ["Ge", 0.8756, 0.1246, 0.3868], ["Ge", 0.6313, 0.8735, 0.3888], ["Ge", 0.875, 0.6287, 0.3889], ["Ge", 0.0055, 0.2501, 0.344], ["Ge", 0.2564, 0.0083, 0.3412], ["Ge", 1.0, 0.7523, 0.3444], ["Ge", 0.2556, 0.5025, 0.3426], ["Ge", 0.4996, 0.2533, 0.3451], ["Ge", 0.7511, 0.0001, 0.3444], ["Ge", 0.5117, 0.7601, 0.3405], ["Ge", 0.7528, 0.5063, 0.3431], ["Ge", 0.125, 0.125, 0.2997], ["Ge", 0.375, 0.375, 0.2997], ["Ge", 0.125, 0.625, 0.2997], ["Ge", 0.375, 0.875, 0.2997], ["Ge", 0.625, 0.125, 0.2997], ["Ge", 0.875, 0.375, 0.2997], ["Ge", 0.625, 0.625, 0.2997], ["Ge", 0.875, 0.875, 0.2997], ["Ge", 0.0, 0.0, 0.2569], ["Ge", 0.25, 0.25, 0.2569], ["Ge", 0.0, 0.5, 0.2569], ["Ge", 0.25, 0.75, 0.2569], ["Ge", 0.5, 0.0, 0.2569], ["Ge", 0.75, 0.25, 0.2569], ["Ge", 0.5, 0.5, 0.2569], ["Ge", 0.75, 0.75, 0.2569], ["Ge", 0.125, 0.375, 0.2141], ["Ge", 0.375, 0.125, 0.2141], ["Ge", 0.125, 0.875, 0.2141], ["Ge", 0.375, 0.625, 0.2141], ["Ge", 0.625, 0.375, 0.2141], ["Ge", 0.875, 0.125, 0.2141], ["Ge", 0.625, 0.875, 0.2141], ["Ge", 0.875, 0.625, 0.2141], ["Ge", 0.0, 0.25, 0.1713], ["Ge", 0.25, 0.0, 0.1713], ["Ge", 0.0, 0.75, 0.1713], ["Ge", 0.25, 0.5, 0.1713], ["Ge", 0.5, 0.25, 0.1713], ["Ge", 0.75, 0.0, 0.1713], ["Ge", 0.5, 0.75, 0.1713], ["Ge", 0.75, 0.5, 0.1713], ["Ge", 0.125, 0.125, 0.1285], ["Ge", 0.375, 0.375, 0.1285], ["Ge", 0.125, 0.625, 0.1285], ["Ge", 0.375, 0.875, 0.1285], ["Ge", 0.625, 0.125, 0.1285], ["Ge", 0.875, 0.375, 0.1285], ["Ge", 0.625, 0.625, 0.1285], ["Ge", 0.875, 0.875, 0.1285], ["Ge", 0.0032, 0.999, 0.0859], ["Ge", 0.2479, 0.2538, 0.0853], ["Ge", 0.9975, 0.499, 0.0868], ["Ge", 0.2593, 0.7491, 0.0822], ["Ge", 0.5013, 0.9933, 0.0835], ["Ge", 0.7573, 0.2467, 0.0852], ["Ge", 0.5042, 0.4999, 0.0821], ["Ge", 0.7425, 0.7571, 0.0859], ["Ge", 0.1171, 0.375, 0.0427], ["Ge", 0.3776, 0.1293, 0.0442], ["Ge", 0.1425, 0.8945, 0.0427], ["Ge", 0.3826, 0.6222, 0.0341], ["Ge", 0.6502, 0.3831, 0.0418], ["Ge", 0.8792, 0.1181, 0.0422], ["Ge", 0.6203, 0.8641, 0.0364], ["Ge", 0.8747, 0.6341, 0.0483], ["Ge", 0.0123, 0.2321, 0.9989], ["Ge", 0.2419, 0.0401, 0.9957], ["Ge", 0.0126, 0.7546, 0.0118], ["Ge", 0.2177, 0.5174, 0.9988], ["Ge", 0.5252, 0.2406, 0.0073], ["Ge", 0.7362, 0.0136, 0.9988], ["Ge", 0.5337, 0.7109, 0.9853], ["Ge", 0.77, 0.5248, 0.9956], ["O", 0.9514, 0.8085, 0.7372], ["O", 0.0404, 0.8842, 0.5518], ["O", 0.0354, 0.8708, 0.825], ["O", 0.4159, 0.4958, 0.469], ["Mg", 0.3441, 0.7675, 0.7365], ["Mg", 0.0188, 0.0972, 0.6696], ["Mg", 0.2352, 0.5571, 0.4915], ["O", 0.1832, 0.7902, 0.7122], ["O", 0.3654, 0.9563, 0.7488], ["O", 0.6519, 0.2672, 0.8148], ["Y", 0.4992, 0.6868, 0.6442], ["Mg", 0.6652, 0.744, 0.7489], ["O", 0.5652, 0.5487, 0.8516], ["Mg", 0.5212, 0.1933, 0.7804], ["O", 0.7718, 0.7788, 0.7958], ["O", 0.2698, 0.9586, 0.5377], ["Y", 0.9878, 0.4297, 0.826], ["O", 0.0846, 0.5271, 0.8747], ["Y", 0.901, 0.4164, 0.5942], ["Y", 0.0212, 0.1925, 0.7547], ["O", 0.3489, 0.0691, 0.6729], ["O", 0.7984, 0.9961, 0.862], ["Y", 0.5156, 0.9762, 0.7026], ["Y", 0.4196, 0.4083, 0.7176], ["Y", 0.4511, 0.392, 0.5249], ["O", 0.1421, 0.7499, 0.6299], ["O", 0.9525, 0.2629, 0.9516], ["Y", 0.7138, 0.668, 0.8456], ["O", 0.0979, 0.423, 0.6099], ["O", 0.9871, 0.3809, 0.5323], ["O", 0.549, 0.0739, 0.901], ["O", 0.9062, 0.3651, 0.4402], ["O", 0.8904, 0.5889, 0.567], ["O", 0.5225, 0.7734, 0.9376], ["O", 0.5418, 0.2099, 0.5377], ["Mg", 0.9227, 0.4103, 0.6924], ["O", 0.5503, 0.431, 0.5747], ["O", 0.0925, 0.1491, 0.4508], ["O", 0.687, 0.8735, 0.7114], ["O", 0.7594, 0.5959, 0.7363], ["O", 0.632, 0.5808, 0.9742], ["Y", 0.0298, 0.6993, 0.6867], ["Mg", 0.1958, 0.9101, 0.913], ["Y", 0.7273, 0.4144, 0.771], ["Mg", 0.2905, 0.1014, 0.7286], ["O", 0.1278, 0.355, 0.7833], ["O", 0.0696, 0.5078, 0.7002], ["Mg", 0.1253, 0.0113, 0.8446], ["O", 0.4208, 0.1044, 0.8214], ["Y", 0.2719, 0.2489, 0.8113], ["Mg", 0.62, 0.2775, 0.5872], ["O", 0.2359, 0.7057, 0.4615], ["O", 0.2925, 0.2377, 0.4875], ["Y", 0.749, 0.9029, 0.6446], ["O", 0.2978, 0.181, 0.5797], ["O", 0.4049, 0.3307, 0.8571], ["O", 0.6681, 0.7347, 0.6233], ["Mg", 0.0061, 0.86, 0.6084], ["Mg", 0.5732, 0.3729, 0.8547], ["Mg", 0.8366, 0.9492, 0.7301], ["O", 0.2823, 0.9552, 0.8647], ["Mg", 0.8894, 0.6655, 0.7723], ["Y", 0.145, 0.7008, 0.8394], ["O", 0.6689, 0.3462, 0.9084], ["O", 0.4199, 0.534, 0.9257], ["O", 0.5366, 0.4418, 0.7687], ["O", 0.8147, 0.0878, 0.5197], ["Mg", 0.1487, 0.3798, 0.6661], ["O", 0.8439, 0.949, 0.5883], ["Y", 0.0295, 0.6074, 0.9317], ["Y", 0.1134, 0.8983, 0.762], ["Mg", 0.8168, 0.6567, 0.6147], ["O", 0.612, 0.0329, 0.6488], ["O", 0.8888, 0.3005, 0.7848], ["O", 0.3179, 0.3566, 0.6593], ["O", 0.7897, 0.2541, 0.5982], ["O", 0.3185, 0.6116, 0.8534], ["Y", 0.4377, 0.5864, 0.7991], ["Y", 0.2827, 0.4503, 0.8919], ["O", 0.1, 0.7688, 0.9032], ["O", 0.0263, 0.2671, 0.6876], ["O", 0.0321, 0.1583, 0.5528], ["O", 0.1511, 0.0974, 0.7943], ["Y", 0.6907, 0.1916, 0.6765], ["O", 0.2012, 0.2382, 0.8773], ["Y", 0.9222, 0.8953, 0.9113], ["Y", 0.8699, 0.9038, 0.5233], ["Y", 0.2359, 0.9105, 0.6643], ["O", 0.3166, 0.5455, 0.7466], ["Y", 0.1631, 0.3089, 0.5605], ["O", 0.3684, 0.8904, 0.4445], ["O", 0.846, 0.5129, 0.6489], ["Mg", 0.8696, 0.1144, 0.5779], ["O", 0.8889, 0.0467, 0.7783], ["Y", 0.2, 0.5974, 0.5941], ["O", 0.7378, 0.2562, 0.4727], ["O", 0.8535, 0.0549, 0.6814], ["Y", 0.9363, 0.2301, 0.4973], ["O", 0.2588, 0.7875, 0.7932], ["O", 0.0956, 0.0037, 0.6269], ["O", 0.4988, 0.7408, 0.7668], ["O", 0.0611, 0.0256, 0.8994], ["O", 0.7808, 0.7909, 0.4795], ["Mg", 0.1499, 0.5097, 0.7536], ["O", 0.823, 0.5299, 0.8169], ["O", 0.9212, 0.2829, 0.8707], ["O", 0.9442, 0.7775, 0.9655], ["O", 0.5387, 0.5199, 0.6746], ["O", 0.0471, 0.6003, 0.7901], ["Mg", 0.4626, 0.6633, 0.889], ["O", 0.4829, 0.2898, 0.9589], ["Mg", 0.5525, 0.4451, 0.9406], ["O", 0.5938, 0.1393, 0.7298], ["O", 0.115, 0.6418, 0.9937], ["O", 0.3768, 0.5874, 0.6104], ["O", 0.7621, 0.359, 0.7072], ["Mg", 0.9965, 0.5567, 0.5229], ["O", 0.2737, 0.4505, 0.5389], ["Y", 0.6393, 0.9071, 0.8984], ["O", 0.1239, 0.0442, 0.7144], ["O", 0.2984, 0.9975, 0.9492], ["O", 0.8589, 0.5014, 0.9522], ["Mg", 0.1416, 0.0319, 0.5709], ["O", 0.6227, 0.6237, 0.4497], ["O", 0.0679, 0.5282, 0.4694], ["Mg", 0.4616, 0.4347, 0.6268], ["O", 0.5292, 0.0442, 0.4765], ["O", 0.9051, 0.7746, 0.6452], ["Mg", 0.0526, 0.1991, 0.9056], ["Mg", 0.3796, 0.1993, 0.637], ["O", 0.7931, 0.7666, 0.8919], ["O", 0.1328, 0.1448, 0.9797], ["O", 0.7725, 0.9756, 0.9493], ["Mg", 0.6151, 0.197, 0.9309], ["O", 0.5389, 0.8005, 0.8546], ["O", 0.5393, 0.2731, 0.6393], ["Y", 0.4057, 0.9051, 0.8128], ["Y", 0.3838, 0.1, 0.5248], ["Mg", 0.8678, 0.908, 0.8161], ["O", 0.0113, 0.9295, 0.4727], ["Y", 0.1648, 0.8313, 0.5078], ["Mg", 0.7081, 0.5159, 0.6862], ["O", 0.1794, 0.4742, 0.9496], ["O", 0.3627, 0.2462, 0.7519], ["Y", 0.3711, 0.1206, 0.8875], ["O", 0.4084, 0.8155, 0.6791], ["Y", 0.81, 0.1705, 0.8293], ["Mg", 0.6566, 0.136, 0.5017], ["O", 0.1441, 0.6532, 0.5342], ["O", 0.6386, 0.1384, 0.9871], ["Mg", 0.841, 0.3551, 0.9183]]}, "structure_after_r2scan": {"lattice_angstrom": [[11.361, 0.0, 0.0], [0.0, 11.361, 0.0], [0.0, 0.0, 33.166]], "sites_fractional": [["Ge", 0.0224, 0.0133, 0.4281], ["Ge", 0.2317, 0.2233, 0.4361], ["Ge", 0.997, 0.4838, 0.4234], ["Ge", 0.2826, 0.7734, 0.4197], ["Ge", 0.4838, 0.9837, 0.4285], ["Ge", 0.7711, 0.2855, 0.4225], ["Ge", 0.5082, 0.5316, 0.4282], ["Ge", 0.7308, 0.7267, 0.4338], ["Ge", 0.14, 0.3712, 0.3869], ["Ge", 0.3723, 0.1241, 0.3879], ["Ge", 0.1306, 0.8809, 0.3831], ["Ge", 0.386, 0.6323, 0.3796], ["Ge", 0.6187, 0.388, 0.3856], ["Ge", 0.8736, 0.1236, 0.3867], ["Ge", 0.6296, 0.8713, 0.3891], ["Ge", 0.8725, 0.6259, 0.3879], ["Ge", 0.0049, 0.2487, 0.3439], ["Ge", 0.2538, 0.0044, 0.3411], ["Ge", 0.9983, 0.7507, 0.3438], ["Ge", 0.2541, 0.5008, 0.3422], ["Ge", 0.4983, 0.2516, 0.3442], ["Ge", 0.7493, 0.9984, 0.3438], ["Ge", 0.5098, 0.7583, 0.3404], ["Ge", 0.7509, 0.5042, 0.3423], ["Ge", 0.125, 0.125, 0.2997], ["Ge", 0.375, 0.375, 0.2997], ["Ge", 0.125, 0.625, 0.2997], ["Ge", 0.375, 0.875, 0.2997], ["Ge", 0.625, 0.125, 0.2997], ["Ge", 0.875, 0.375, 0.2997], ["Ge", 0.625, 0.625, 0.2997], ["Ge", 0.875, 0.875, 0.2997], ["Ge", 0.0, 0.0, 0.2569], ["Ge", 0.25, 0.25, 0.2569], ["Ge", 0.0, 0.5, 0.2569], ["Ge", 0.25, 0.75, 0.2569], ["Ge", 0.5, 0.0, 0.2569], ["Ge", 0.75, 0.25, 0.2569], ["Ge", 0.5, 0.5, 0.2569], ["Ge", 0.75, 0.75, 0.2569], ["Ge", 0.125, 0.375, 0.2141], ["Ge", 0.375, 0.125, 0.2141], ["Ge", 0.125, 0.875, 0.2141], ["Ge", 0.375, 0.625, 0.2141], ["Ge", 0.625, 0.375, 0.2141], ["Ge", 0.875, 0.125, 0.2141], ["Ge", 0.625, 0.875, 0.2141], ["Ge", 0.875, 0.625, 0.2141], ["Ge", 0.0, 0.25, 0.1713], ["Ge", 0.25, 0.0, 0.1713], ["Ge", 0.0, 0.75, 0.1713], ["Ge", 0.25, 0.5, 0.1713], ["Ge", 0.5, 0.25, 0.1713], ["Ge", 0.75, 0.0, 0.1713], ["Ge", 0.5, 0.75, 0.1713], ["Ge", 0.75, 0.5, 0.1713], ["Ge", 0.125, 0.125, 0.1285], ["Ge", 0.375, 0.375, 0.1285], ["Ge", 0.125, 0.625, 0.1285], ["Ge", 0.375, 0.875, 0.1285], ["Ge", 0.625, 0.125, 0.1285], ["Ge", 0.875, 0.375, 0.1285], ["Ge", 0.625, 0.625, 0.1285], ["Ge", 0.875, 0.875, 0.1285], ["Ge", 0.0025, 0.9993, 0.0864], ["Ge", 0.2479, 0.2528, 0.0858], ["Ge", 0.9982, 0.4981, 0.087], ["Ge", 0.2578, 0.7489, 0.0826], ["Ge", 0.5007, 0.9924, 0.0841], ["Ge", 0.7562, 0.2467, 0.0859], ["Ge", 0.5029, 0.501, 0.0827], ["Ge", 0.7425, 0.7562, 0.0866], ["Ge", 0.1168, 0.3733, 0.0429], ["Ge", 0.3757, 0.1263, 0.0449], ["Ge", 0.139, 0.8919, 0.0431], ["Ge", 0.3794, 0.6212, 0.0342], ["Ge", 0.6479, 0.3832, 0.0429], ["Ge", 0.8769, 0.1179, 0.0427], ["Ge", 0.62, 0.8637, 0.0371], ["Ge", 0.8735, 0.6321, 0.0489], ["Ge", 0.0106, 0.2308, 0.9997], ["Ge", 0.239, 0.0369, 0.9969], ["Ge", 0.0084, 0.7536, 0.0119], ["Ge", 0.2123, 0.5179, 0.9993], ["Ge", 0.5233, 0.2402, 0.0096], ["Ge", 0.733, 0.0139, 0.9995], ["Ge", 0.5307, 0.7121, 0.9872], ["Ge", 0.7642, 0.5238, 0.9974], ["O", 0.9423, 0.8038, 0.7376], ["O", 0.0314, 0.8789, 0.5516], ["O", 0.0248, 0.8659, 0.826], ["O", 0.4188, 0.4878, 0.4685], ["Mg", 0.335, 0.7634, 0.7369], ["Mg", 0.0095, 0.0918, 0.6698], ["Mg", 0.2253, 0.5535, 0.4919], ["O", 0.1739, 0.7858, 0.7125], ["O", 0.356, 0.9514, 0.7491], ["O", 0.6425, 0.2632, 0.8158], ["Y", 0.4891, 0.6823, 0.6437], ["Mg", 0.6555, 0.7389, 0.7487], ["O", 0.5551, 0.5449, 0.8524], ["Mg", 0.5117, 0.1905, 0.7807], ["O", 0.7618, 0.7754, 0.7957], ["O", 0.2606, 0.9559, 0.538], ["Y", 0.9768, 0.4259, 0.8266], ["O", 0.0743, 0.5221, 0.8757], ["Y", 0.8923, 0.4118, 0.5934], ["Y", 0.0113, 0.1884, 0.755], ["O", 0.3405, 0.0638, 0.6727], ["O", 0.7891, 0.9916, 0.8623], ["Y", 0.5064, 0.9711, 0.7025], ["Y", 0.4101, 0.4038, 0.7177], ["Y", 0.4426, 0.385, 0.5247], ["O", 0.1324, 0.7454, 0.6303], ["O", 0.9482, 0.2596, 0.9527], ["Y", 0.7016, 0.6661, 0.8452], ["O", 0.0884, 0.4183, 0.61], ["O", 0.9806, 0.3779, 0.5315], ["O", 0.5387, 0.0713, 0.9028], ["O", 0.9026, 0.3635, 0.44], ["O", 0.8816, 0.5848, 0.5671], ["O", 0.5165, 0.7708, 0.9394], ["O", 0.5364, 0.2044, 0.5377], ["Mg", 0.9122, 0.4051, 0.692], ["O", 0.5394, 0.4258, 0.5748], ["O", 0.0911, 0.1491, 0.4493], ["O", 0.6772, 0.8685, 0.7114], ["O", 0.7498, 0.5903, 0.7363], ["O", 0.6253, 0.5802, 0.977], ["Y", 0.0204, 0.695, 0.687], ["Mg", 0.1867, 0.9071, 0.9138], ["Y", 0.7181, 0.4098, 0.7713], ["Mg", 0.2822, 0.0973, 0.7282], ["O", 0.1166, 0.3507, 0.7838], ["O", 0.0587, 0.5036, 0.7005], ["Mg", 0.1148, 0.0063, 0.8451], ["O", 0.4112, 0.0996, 0.8213], ["Y", 0.2609, 0.2455, 0.8112], ["Mg", 0.6106, 0.2727, 0.5877], ["O", 0.2398, 0.7029, 0.4636], ["O", 0.2929, 0.2324, 0.4855], ["Y", 0.7395, 0.8985, 0.6444], ["O", 0.2952, 0.1829, 0.5783], ["O", 0.3969, 0.3252, 0.8583], ["O", 0.658, 0.7306, 0.6233], ["Mg", 0.9967, 0.8549, 0.6084], ["Mg", 0.5646, 0.3695, 0.8556], ["Mg", 0.8271, 0.944, 0.73], ["O", 0.2723, 0.9508, 0.8651], ["Mg", 0.8794, 0.661, 0.7726], ["Y", 0.135, 0.6961, 0.8397], ["O", 0.6602, 0.3443, 0.9103], ["O", 0.4108, 0.5306, 0.927], ["O", 0.5265, 0.4352, 0.7693], ["O", 0.8084, 0.0849, 0.519], ["Mg", 0.1389, 0.3752, 0.6664], ["O", 0.8339, 0.9447, 0.5878], ["Y", 0.023, 0.6044, 0.9324], ["Y", 0.1034, 0.8937, 0.7621], ["Mg", 0.8069, 0.6518, 0.6147], ["O", 0.6019, 0.028, 0.6486], ["O", 0.8786, 0.2962, 0.7858], ["O", 0.3081, 0.3513, 0.6602], ["O", 0.781, 0.2503, 0.5983], ["O", 0.3083, 0.6051, 0.854], ["Y", 0.4268, 0.5802, 0.7995], ["Y", 0.2733, 0.445, 0.8925], ["O", 0.091, 0.7648, 0.9037], ["O", 0.0164, 0.2625, 0.6879], ["O", 0.024, 0.1546, 0.5528], ["O", 0.1404, 0.0949, 0.7953], ["Y", 0.6823, 0.1862, 0.6769], ["O", 0.1921, 0.2356, 0.8779], ["Y", 0.9129, 0.8903, 0.9107], ["Y", 0.8625, 0.9007, 0.5228], ["Y", 0.2272, 0.9054, 0.6646], ["O", 0.3063, 0.5389, 0.7477], ["Y", 0.1546, 0.3058, 0.5608], ["O", 0.3645, 0.8901, 0.4438], ["O", 0.8356, 0.506, 0.6484], ["Mg", 0.8597, 0.1107, 0.5773], ["O", 0.8803, 0.0422, 0.7784], ["Y", 0.189, 0.5934, 0.5942], ["O", 0.7341, 0.255, 0.4723], ["O", 0.8441, 0.0498, 0.6815], ["Y", 0.9319, 0.2257, 0.4966], ["O", 0.2485, 0.7829, 0.7938], ["O", 0.0868, 0.9989, 0.627], ["O", 0.4898, 0.7352, 0.7682], ["O", 0.0518, 0.0221, 0.9003], ["O", 0.7868, 0.7811, 0.4782], ["Mg", 0.1389, 0.5048, 0.7539], ["O", 0.8121, 0.5264, 0.8175], ["O", 0.9103, 0.2786, 0.8716], ["O", 0.9375, 0.7754, 0.9662], ["O", 0.528, 0.517, 0.6748], ["O", 0.0373, 0.5956, 0.7908], ["Mg", 0.4523, 0.6593, 0.8898], ["O", 0.4778, 0.2902, 0.9619], ["Mg", 0.5447, 0.4448, 0.9423], ["O", 0.5847, 0.134, 0.7303], ["O", 0.1123, 0.6425, 0.9942], ["O", 0.3649, 0.5825, 0.6109], ["O", 0.7518, 0.3539, 0.7077], ["Mg", 0.9851, 0.5553, 0.5219], ["O", 0.2649, 0.4459, 0.5379], ["Y", 0.6301, 0.9046, 0.8991], ["O", 0.1147, 0.0398, 0.7149], ["O", 0.2905, 0.9924, 0.9502], ["O", 0.8518, 0.4969, 0.9543], ["Mg", 0.1305, 0.0266, 0.5705], ["O", 0.6213, 0.6218, 0.4489], ["O", 0.0587, 0.5316, 0.4684], ["Mg", 0.4518, 0.4299, 0.6269], ["O", 0.5247, 0.0413, 0.4758], ["O", 0.8953, 0.7697, 0.6454], ["Mg", 0.043, 0.1959, 0.9051], ["Mg", 0.3719, 0.195, 0.6371], ["O", 0.7814, 0.762, 0.8924], ["O", 0.1307, 0.1427, 0.9822], ["O", 0.7658, 0.9738, 0.9501], ["Mg", 0.6043, 0.1951, 0.9323], ["O", 0.5285, 0.7976, 0.8562], ["O", 0.5316, 0.2698, 0.6403], ["Y", 0.3956, 0.9001, 0.8132], ["Y", 0.3789, 0.094, 0.5247], ["Mg", 0.8582, 0.9043, 0.8158], ["O", 0.0065, 0.9342, 0.4731], ["Y", 0.1563, 0.8278, 0.5078], ["Mg", 0.6978, 0.5101, 0.686], ["O", 0.1723, 0.4713, 0.9508], ["O", 0.3524, 0.2421, 0.7522], ["Y", 0.3629, 0.1178, 0.8861], ["O", 0.3997, 0.8103, 0.6793], ["Y", 0.8005, 0.1666, 0.8296], ["Mg", 0.6511, 0.1351, 0.501], ["O", 0.1339, 0.6495, 0.5342], ["O", 0.6348, 0.1378, 0.9886], ["Mg", 0.8326, 0.3502, 0.9197]]}, "definitions": "The barrier for holes is the channel's valence edge less the insulator's, and that for electrons is the insulator's conduction edge less the channel's. By our own rule, the glass's valence edge passes over one filled level for every 20 anions, which in oxides usually puts it 0.2 to 0.7 eV under the highest, and with nitrogen can put it further. Its conduction edge passes over up to as many empty levels that are spread over fewer than ten atoms.", "run_times": ["r²SCAN and HSE06 on the channel's crystal in our DFT code (8 atoms): 44 s on 16 vCPUs (Intel Xeon).", "melt, quench and vibrations of the glass with PET-MAD, 6 runs (108 atoms): 1,428 to 1,977 s each on 4 vCPUs (AMD EPYC).", "r²SCAN relaxation of the glass in our DFT code, 6 runs (108 atoms): 84 to 479 s each on 16 vCPUs (AMD EPYC, Intel Xeon).", "levels of the glass in our DFT code, once with HSE06 and twice with dielectric-dependent PBE0, 6 runs (108 atoms): 195 to 563 s each on 16 vCPUs (AMD EPYC, Intel Xeon).", "melt and quench of the insulator on the channel with PET-MAD, 10 runs (239 atoms): 524 to 2,145 s each on 16 vCPUs (AMD EPYC, Intel Xeon).", "r²SCAN relaxation of the stack in our DFT code, 10 runs (239 atoms): 228 to 944 s each on 16 vCPUs (AMD EPYC, Intel Xeon)."]}